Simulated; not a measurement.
{"formula": "V5Cr3", "space_group": "P4/mmm", "property": "orbital make-up of the electronic states", "method": {"name": "r²SCAN, with Löwdin's projections of the states", "program": "our DFT code", "known_error": "In our tests on 61 crystals, our DFT code and VASP agreed within 0.05 eV on a centre and 1 point on a share nine times in ten, but another choice of orbitals often changes a share by 10 to 60% of itself, and typically moves a centre by 0.1 eV, or by 0.3 for an early metal's d and 0.7 for a metal's p."}, "notes": ["Our DFT code projects the states on free atoms' orbitals, made orthogonal by Löwdin's method, and our own script averages over energy, so counts and shares are approximate.", "A shell's centre is the mean energy of the middle 80% of its filled states, over all its element's atoms, and its marks are the means around their 10% and 90% points. Its count includes its share of the bonds, so a formally empty shell has one too.", "Energies are from the Fermi level, and states are counted down to −17 eV. A shell may have gaps between its marks, so its centre is a mean and needn't be a level. Weight in a distant band can pull a mark far out, and the centre too.", "Densities of states are of both spins, and are converged to about 5%, except beside narrow peaks and in dips. Those at the Fermi level are averaged over about 0.1 eV, so beside a steep edge they take in its tail.", "The rest of the states lies in shells that aren't named, such as most elements' outer s, or in no orbital, as between the atoms. Most metals' empty p shells aren't projected on, so their neighbours' counts and shares take in part of that weight.", "The remaining notes are on the crystal's structure and ground state.", "r²SCAN puts the magnetic metals Cr, Fe and Co too low in energy beside many of their compounds, so one that has been made can seem unstable, most of all where that element is among its competing phases.", "r²SCAN can give a metal moments that are too large, or that the real one lacks, and can choose the wrong order."], "structure": {"cell": {"a": 2.926, "c": 11.807}, "sites": [["V", "1a", 0, 0, 0], ["V", "2g", 0, 0, 0.2452], ["V", "2h", 0.5, 0.5, 0.3784], ["Cr", "1b", 0, 0, 0.5], ["Cr", "2h", 0.5, 0.5, 0.1249]], "relaxed_in": "r²SCAN", "starting_structure": "a calculated one from the Open Quantum Materials Database"}, "values": {"filled_shells": {"V 3d": {"electrons_per_atom": 3.9, "centre_eV": -1.51, "lower_mark_eV": -3.1, "upper_mark_eV": -0.3}, "Cr 3d": {"electrons_per_atom": 5.2, "centre_eV": -1.61, "lower_mark_eV": -3.1, "upper_mark_eV": -0.4}}, "states_at_the_fermi_level_per_eV_per_atom": 0.99, "mean_states_per_eV_per_atom_in_ranges_from_the_fermi_level": {"−1.5 to 0 eV": 1.71, "−0.3 to 0 eV": 1.37, "0 to 0.3 eV": 0.82, "0 to 1.5 eV": 0.59}, "shares_at_the_fermi_level_percent": {"V 3d": 58, "Cr 3d": 27, "the rest": 15}, "states_at_the_fermi_level_per_eV_per_atom_of_its_element": {"V 3d": 0.91, "Cr 3d": 0.72}}, "ground_state": {"method": "r²SCAN", "program": "our DFT code", "energy_above_hull_meV_per_atom": 20, "magnetic_order": "ferrimagnetic"}, "notes_on_the_results": {"notes": ["Within 1.5 eV of the Fermi level the density of states, per eV and atom and averaged over about 0.1 eV, is highest (1.94) at −0.75 eV. It stays above half of that from −1.98 to +0.03 eV. Within 1.5 eV of the Fermi level it is lowest (0.37) at +0.80 eV."]}, "run_times": {"this_property": ["Our DFT code, r²SCAN single point with density of states (8 atoms, 432 k-points, 2,904-point k-mesh for the density of states, spin-polarised): 36 s on 16 vCPUs (AMD EPYC)."]}}